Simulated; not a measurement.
{"formula": "Y2NiIr4Si3", "space_group": "P-4m2", "property": "Bader charges", "method": {"name": "r²SCAN, with Bader's analysis of the density", "program": "our DFT code", "known_error": "In our tests on over 100 crystals, our DFT code's and VASP's mean charges of an element differed by 0.01 e in the median, and by about 0.3 e at most, in perchlorates, where our DFT code's match a calculation with all the electrons."}, "notes": ["Sites are numbered by element in the order of the structure's list, and are given only where an element's atoms differ by 0.05 e or more.", "A Bader charge is not an oxidation state: in a salt it's usually smaller, and in an alloy it also counts how the atoms share the space.", "Our own script averages the atoms' charges, and gives any maximum of the density on a bond between two like atoms of a non-metal or metalloid to those atoms.", "Electrons between the atoms, as in an electride, count as an atom's unless the density has a maximum there.", "The values leave out spin–orbit coupling."], "caution": "The crystal's structure or ground state is in some doubt; see the notes after the results.", "structure": {"cell": {"a": 4.078, "c": 9.885}, "sites": [["Y", "2g", 0, 0.5, 0.2461], ["Ni", "1a", 0, 0, 0], ["Ir", "1c", 0.5, 0.5, 0.5], ["Ir", "1d", 0, 0, 0.5], ["Ir", "2g", 0, 0.5, 0.8674], ["Si", "1b", 0.5, 0.5, 0], ["Si", "2g", 0, 0.5, 0.63]], "relaxed_in": "r²SCAN", "starting_structure": "a calculated one from the Alexandria database"}, "values": {"mean_charges_e": {"Y": 1.84, "Ni": 0.04, "Ir": -1.79, "Si": 1.15}, "charges_of_unlike_sites_e": {"Ir1": -1.59, "Ir2": -1.57, "Ir3": -2.01, "Si1": 0.94, "Si2": 1.25}, "mean_basin_volumes_Å3": {"Y": 14.2, "Ni": 12.0, "Ir": 23.2, "Si": 10.4}}, "ground_state": {"method": "r²SCAN", "program": "our DFT code", "energy_above_hull_meV_per_atom": 32, "magnetic_order": "antiferromagnetic", "kind_of_order_is_decided_in_this_method": false}, "notes_on_the_results": {"notes": ["The remaining notes are on the crystal's structure and ground state.", "The magnetic order is undecided, since the lowest states are too close to rank with confidence. DFT often gives a metal weak moments that the real one lacks, so this one's may not be real."]}, "run_times": {"this_property": ["Our DFT code, r²SCAN single point with Bader charges (20 atoms, 288 k-points, spin-polarised): 72 s on 16 vCPUs (AMD EPYC)."]}}